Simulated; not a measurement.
{"formula": "CrFe2B4", "space_group": "Immm", "property": "electric field gradients and quadrupole couplings", "method": {"name": "r²SCAN", "program": "dft", "known_error": "In our tests on 74 crystals, none a known magnet or with a U, 83 quadrupole couplings lay typically 10% from the measured ones, but small ones can be far off, and in four salts with nearly degenerate d orbitals Fe's Mössbauer splittings were mostly 1.6 to 3 times too large."}, "notes": ["The gradients are for atoms at rest. Vzz is the tensor's principal value of largest size. A coupling is the size of eQVzz/h, for the isotope's tabulated quadrupole moment Q (Stone, IAEA, INDC(NDS)-0833, 2021). A site's number counts its element's sites in the structure's order.", "The gradients are those of the magnetic state, whose order, uneven filling of the orbitals or slight distortion can give a site a gradient or an asymmetry that the structure's symmetry forbids. Where it makes a site's atoms differ, the largest is given. An NQR line leaves out the hyperfine field of that order, which would split it.", "The remaining notes are on the crystal's structure and ground state.", "r²SCAN puts the magnetic metals Cr, Fe and Co too low in energy beside many of their compounds, so one that has been made can seem unstable, most of all where that element is among its competing phases.", "r²SCAN can give a metal moments that are too large, or that the real one lacks, and can choose the wrong order."], "caution": "Some of these results are doubtful; see the notes after them.", "structure": {"cell": {"a": 2.989, "b": 2.954, "c": 12.474}, "sites": [["Cr", "2a", 0, 0, 0], ["Fe", "4j", 0.5, 0, 0.3157], ["B", "4i", 0, 0, 0.4317], ["B", "4j", 0.5, 0, 0.1463]], "relaxed_in": "r²SCAN", "starting_structure": "a calculated one, made by putting other elements into a structure from the Materials Project or the Crystallography Open Database and relaxing it with the learned potential PET-OMat"}, "values": {"sites": {"Cr": {"Vzz_1e21_V_per_m2": 2.87, "asymmetry": 0.77, "isotope": "53Cr", "quadrupole_coupling_size_MHz": 10.4, "highest_NQR_line_MHz": 5.7}, "Fe": {"Vzz_1e21_V_per_m2": -4.76, "asymmetry": 0.09}, "B1": {"Vzz_1e21_V_per_m2": -0.18, "asymmetry": 0.25, "Vzz_axis": "along c (towards a neighbouring B)", "isotope": "11B", "quadrupole_coupling_size_MHz": 0.177, "highest_NQR_line_MHz": 0.089}, "B2": {"Vzz_1e21_V_per_m2": 0.29, "asymmetry": 0.48, "Vzz_axis": "along a", "isotope": "11B", "quadrupole_coupling_size_MHz": 0.286, "highest_NQR_line_MHz": 0.149}}}, "ground_state": {"method": "r²SCAN", "program": "dft", "energy_above_hull_meV_per_atom": 10, "magnetic_order": "antiferromagnetic"}, "notes_on_the_results": {"notes": ["By Löwdin's projections, B1's p orbital along the axis of Vzz holds 0.89 electrons, and the two across it 0.90 each on average; B2's p orbital along the axis of Vzz holds 0.91 electrons, and the two across it 0.91 each on average. These counts move charge from anions to cations, so they compare only between sites with like neighbours, and to about 0.03 electron. In our tests an imbalance of under 0.2 electron followed the gradient poorly.", "At Cr and Fe, a coarser mesh of k-points may change the gradient by up to a quarter, or by 0.04 × 10²¹ V/m² where it is small."]}, "run_times": {"this_property": ["r²SCAN single point with electric field gradients, 2 runs (14 atoms, spin-polarised): 41 s (792 k-points) and 91 s (1,768 k-points) on 16 vCPUs (AMD EPYC).", "r²SCAN single point (14 atoms, 792 k-points, spin-polarised): 49 s on 16 vCPUs (AMD EPYC).", "Together these used 48 vCPU-minutes."]}}